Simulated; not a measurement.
{"property": "energy of a planar fault", "host": "CdSe", "host_structure": "zinc-blende", "fault": "inclusion of four hexagonally stacked layers on (1 1 1)", "series": ["The inclusion of four hexagonally stacked layers on (1 1 1) in zinc-blende crystals", "Planar faults in zinc-blende CdSe"], "definition": "The energy is the excess over the perfect crystal, for each unit of the fault's area. The energy is the whole inclusion's, with both its faces. A negative energy means that the faulted crystal lies below the perfect one.", "method": "r²SCAN, with plane waves and PAW, in a periodic cell of 32 atoms with no vacuum, and one fault in its 57 Å. The stacking defines the structure, so none was searched for. The atoms and the cell relaxed along the normal, keeping the threefold symmetry. The plane waves faded out smoothly about a cutoff of 450 eV, with Gaussian smearing of 0.01 eV, and energies are taken to zero width. It was relaxed on 6×6×1 k-points, and its energy is on 11×11×1. The DFT code's search for lower electronic states ran on each final structure, and included magnetic ones. HSE06, PBEsol and LDA repeated it as single points on r²SCAN's structures, at 300, 300 and 300 eV. The structures were scaled by 0.992 for PBEsol and 0.980 for LDA, which brings the pure host to that functional's own volume. HSE06 took the coarser mesh, and its energies add r²SCAN's change from that to the finer one. TASK gave band edges alone. There is no spin–orbit coupling, and no vibration or temperature. Neighbours are listed out to 3.24 Å, or to 1.22 times the nearest one's distance if that is more.", "known_errors": "Against measured intrinsic, I2 and single Shockley faults in 20 semiconductors, the median error was 10% (6 mJ/m²) in r²SCAN, 11% in HSE06, 18% in PBEsol and 29% in LDA. r²SCAN missed by a factor of 1.7 to 4.6 in ZnO, where it was low, and in GaN, InN, BeO, ZnS and ZnSe, where it was high. Other stackings' energies weren't checked. Cells half as long again moved 14 faults' energies by 1.2 mJ/m² (0.5%) on average, and at most by 9 (2.5%).", "fault_energy_mJ_per_m2": {"r2SCAN": -2.1, "HSE06": -1.8, "PBEsol": 6.6, "LDA": 12.2}, "agreement": "The methods disagree on the sign. They span 14.3, or 252% of their mean size.", "band_edges": {"about": "These are one-electron levels of the repeated cell, with no exciton. Each shift is from the perfect crystal's edge, aligned by the atoms' potentials midway between faults, and a narrowing over the gap means that the bands overlap. r²SCAN looked for the edges at the crystal's valleys and along lines of the plane's zone, and the other functionals took its best k-points, which are in the cell's first two reciprocal vectors. A share is a level's within 8 Å of a fault's middle, where 31% of the atoms lie. A level that the fault binds weakly or repels depends on the faults' spacing, and on the field that their steps of potential leave between them. A shift away from the gap comes from the repetition, and a lone fault has none. Against 12 measured falls of an exciton's energy at stacking faults, HSE06's narrowing had a median error of 23% (0.03 eV). It was within 15% for six of seven faults in 4H-SiC and 78% too large for the (4,1) fault, and 31 to 52% too small in GaN, ZnO and GaAs. Other boundaries' levels weren't checked. Cells half as long again moved five narrowings by 0.02 eV (14%) on average, and more than doubled 3C-SiC's, which is polar.", "HSE06": {"perfect_gap_eV": 1.486, "narrowing_eV": 0.0, "last_filled_level": {"shift_eV": 0.012, "share_near_a_fault": 0.36, "k_in_the_plane": [0.0, 0.0]}, "first_empty_level": {"shift_eV": 0.012, "share_near_a_fault": 0.26, "k_in_the_plane": [0.0, 0.0]}}, "r2SCAN": {"perfect_gap_eV": 1.046, "narrowing_eV": 0.0, "last_filled_level": {"shift_eV": 0.013, "share_near_a_fault": 0.36, "k_in_the_plane": [0.0, 0.0]}, "first_empty_level": {"shift_eV": 0.013, "share_near_a_fault": 0.26, "k_in_the_plane": [0.0, 0.0]}}, "TASK": {"perfect_gap_eV": 2.027, "narrowing_eV": 0.004, "last_filled_level": {"shift_eV": 0.018, "share_near_a_fault": 0.35, "k_in_the_plane": [0.0, 0.0]}, "first_empty_level": {"shift_eV": 0.014, "share_near_a_fault": 0.24, "k_in_the_plane": [0.0, 0.0]}}, "agreement_on_the_narrowing": "Every method is within 0.01 of zero."}, "rise_in_an_electron's_potential_energy_across_the_fault_towards_the_cation_face_eV": {"r2SCAN": 0.107, "HSE06": 0.111, "PBEsol": 0.088, "LDA": 0.077}, "at_the_fault_r2SCAN": {"energy_for_each_cell_of_the_plane_meV": -2.1, "area_of_that_cell_ang2": 16.29, "on_the_coarser_mesh_mJ_per_m2": -2.7, "expansion_along_the_normal_ang": 0.004, "before_relaxing_mJ_per_m2": -2.1, "layers_by_cubic_or_hexagonal_stacking": "cccccchhhhcccccc", "nearest_inequivalent_atoms": [{"element": "Se", "height_ang": -3.98, "stacking": "hexagonal", "neighbours_ang": "4 Cd at 2.656", "bader_charge_e": -0.83}, {"element": "Cd", "height_ang": -3.1, "stacking": "hexagonal", "neighbours_ang": "4 Se at 2.656", "bader_charge_e": 0.83}, {"element": "Se", "height_ang": -0.44, "stacking": "hexagonal", "neighbours_ang": "4 Cd at 2.656", "bader_charge_e": -0.83}, {"element": "Cd", "height_ang": 0.44, "stacking": "hexagonal", "neighbours_ang": "4 Se at 2.656", "bader_charge_e": 0.83}, {"element": "Se", "height_ang": 3.1, "stacking": "hexagonal", "neighbours_ang": "4 Cd at 2.656", "bader_charge_e": -0.83}, {"element": "Cd", "height_ang": 3.98, "stacking": "hexagonal", "neighbours_ang": "4 Se at 2.656", "bader_charge_e": 0.83}]}, "perfect_crystal_r2SCAN": {"space_group": "F-43m (216)", "unstrained_cell_to_which_the_indices_refer": {"a_ang": 6.133, "b_ang": 6.133, "c_ang": 6.133, "alpha": 90.0, "beta": 90.0, "gamma": 90.0}, "bulk_modulus_at_fixed_shape_and_sites_GPa": 52, "unstrained_gap_eV": 1.05, "atoms": [{"element": "Se", "neighbours_ang": "4 Cd at 2.656", "bader_charge_e": -0.82}, {"element": "Cd", "neighbours_ang": "4 Se at 2.656", "bader_charge_e": 0.82}]}, "structure_r2SCAN": {"space_group": "P3m1 (156)", "cell_ang": [[4.337, 0.0, 0.0], [2.168, 3.756, 0.0], [0.0, 0.0, 56.66]], "atoms_ang": ["Cd 0.000 0.000 -0.003", "Se 0.000 0.000 2.653", "Cd 4.337 2.504 3.538", "Se 4.337 2.504 6.194", "Cd 2.168 1.252 7.079", "Se 2.168 1.252 9.735", "Cd 0.000 0.000 10.620", "Se 0.000 0.000 13.276", "Cd 4.337 2.504 14.161", "Se 4.337 2.504 16.817", "Cd 2.168 1.252 17.702", "Se 2.168 1.252 20.358", "Cd 0.000 0.000 21.246", "Se 0.000 0.000 23.903", "Cd 2.168 1.252 24.788", "Se 2.168 1.252 27.445", "Cd 0.000 0.000 28.330", "Se 0.000 0.000 30.987", "Cd 2.168 1.252 31.872", "Se 2.168 1.252 34.530", "Cd 0.000 0.000 35.411", "Se 0.000 0.000 38.067", "Cd 4.337 2.504 38.952", "Se 4.337 2.504 41.608", "Cd 2.168 1.252 42.493", "Se 2.168 1.252 45.149", "Cd 0.000 0.000 46.034", "Se 0.000 0.000 48.690", "Cd 4.337 2.504 49.575", "Se 4.337 2.504 52.231", "Cd 2.168 1.252 53.116", "Se 2.168 1.252 55.772"]}, "run_times": ["r²SCAN relaxation of the perfect crystal, in the DFT code (2 atoms): 11 s on 8 vCPUs (AMD EPYC).", "r²SCAN relaxation of a fault, with single points of it and of the perfect crystal, in the DFT code (32 atoms): 409 s on 16 vCPUs (Intel Xeon).", "HSE06 single points on r²SCAN's structures, in the DFT code (32 atoms): 536 s on 16 vCPUs (AMD EPYC).", "PBEsol search for the perfect crystal's volume, in the DFT code (2 atoms): 5 s on 8 vCPUs (AMD EPYC).", "PBEsol single points on r²SCAN's structures, in the DFT code (32 atoms): 133 s on 16 vCPUs (AMD EPYC).", "LDA search for the perfect crystal's volume, in the DFT code (2 atoms): 4 s on 8 vCPUs (AMD EPYC).", "LDA single points on r²SCAN's structures, in the DFT code (32 atoms): 393 s on 16 vCPUs (Intel Xeon).", "TASK single points on r²SCAN's structures, in the DFT code (32 atoms): 212 s on 16 vCPUs (AMD EPYC)."]}